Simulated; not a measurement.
{"formula": "Y4AuTe2S", "space_group": "P2/m", "property": "optical response and colour of a metal", "method": {"name": "r²SCAN+rVV10", "program": "dft", "known_error": "In our tests on 21 metals, its reflectance near 633 nm missed the measured one by 4 percentage points in the median, but by 19 to 28 in copper, TiN and AuAl₂, and in an earlier test by 38 in VN."}, "notes": ["The spectrum is that of independent particles, without local fields or spin–orbit coupling. The free electrons' damping isn't calculated, but taken as 0.1 eV. The transitions between bands are smeared by 0.1 eV, and their lifetimes, which would smooth peaks and dips, are left out.", "A reflectance is a flat surface's at normal incidence, and the colour is that of its mirror reflection in daylight. They and ε are means over polarisations. The film is free-standing and has that mean ε, and the sunlight is AM1.5G. The sphere is far smaller than the wavelength, and a value for a range is a mean over photon energy.", "The lowest plasmon is taken as the first energy at which ε₁ rises through zero with an ε₂ under 2, or under 5 if that zero is sharp. The strongest peak of energy loss can lie far higher. Over 8 eV ε₁ often grazes zero, so the plasmon can be many eV wide, and another zero could have counted. Its energy hasn't been tested against measurement."], "structure": {"cell": {"a": 7.348, "b": 4.08, "c": 7.397, "beta": 108.26}, "sites": [["Y", "2m", 0.2643, 0, 0.7824], ["Y", "2n", 0.2388, 0.5, 0.221], ["Au", "1a", 0, 0, 0], ["Te", "1f", 0, 0.5, 0.5], ["Te", "1g", 0.5, 0, 0.5], ["S", "1e", 0.5, 0.5, 0]], "relaxed_in": "r²SCAN+rVV10", "starting_structure": "a calculated one from the Alexandria database"}, "values": {"unscreened_plasma_energy_of_free_electrons_eV": 2.61, "least_unscreened_plasma_energy_over_polarisations_eV": 2.03, "polarisation_of_plasmon_and_onset": "in the direction in which the crystal conducts best", "lowest_plasmon_eV": 15.32, "interband_onset_eV": null, "reflectance_percent": {"450 nm": 28, "550 nm": 29, "633 nm": 32, "650 nm": 33}, "permittivity_at_633_nm": {"ε1": 2.0, "ε2": 6.8}, "interband_ε2": {"0.5 eV": 37, "0.75 eV": 30, "1 eV": 21, "1.25 eV": 15, "1.5 eV": 9.7, "2 eV": 6.7, "3 eV": 6.0, "5 eV": 7.7}, "colour_CIELAB": {"L*": 61, "a*": 1, "b*": 2, "C*": 2}, "sunlight_absorbed_by_an_opaque_piece_percent": 57, "daylight_through_a_10_nm_film_percent": 52, "width_of_hyperbolic_range_eV": 0.0, "absorption_of_a_small_sphere_in_water_um2_per_um3": {"400 to 700 nm": 19, "700 to 1350 nm": 12}, "mean_interband_ε2_from_800_to_2500_nm": 22}, "ground_state": {"method": "r²SCAN+rVV10", "program": "dft", "energy_above_hull_meV_per_atom": 48, "magnetic_order": "none"}, "notes_on_the_results": {"notes": ["The free electrons' plasma energy is 2.61 eV (2.9 along b, 2.8 perpendicular to the ab plane and 2.0 along a). The plasmon is given for light polarised in the direction in which the crystal conducts best. That polarisation's ε₁ first rises through zero at 0.48 eV, but with an ε₂ of 51 that is too damped to count as a plasmon. The lowest zero that is sharp, or has little loss, is the plasmon at 15.32 eV.", "Up to 8 eV, the mean ε₂ of the transitions between bands has a local peak of 8.2 at 4.9 eV. For light polarised in the direction in which the crystal conducts best, the ε₂ of the transitions between bands is already over 1 at 0.3 eV, the lowest energy that is looked at, so no onset is given. A clear window, in which it stays under 1 just above the plasmon, is looked for only where the plasmon lies under 5 eV.", "At 633 nm, by axis, ε is −0.15 + 5.1i along b, 2.6 + 7.0i along c and 3.5 + 8.4i perpendicular to the bc plane. Depending on the polarisation, the reflectance runs from 31 to 34%, a contrast of 3 points.", "Between 0.5 and 5 eV, a small sphere of it in water absorbs with its most prominent peak at 1.88 eV, where its cross-section for each volume is 20 μm² per μm³ and ε is −0.95 + 5.6i for the polarisation that absorbs most. By 5 eV that cross-section has risen further, to 41. The sphere's plasmon needs ε₁ near −3.5 and a small ε₂.", "From 0.49 eV to 0.95 eV, ε₁ is negative for one polarisation and positive for another, and that is the widest of several such stretches. But to count as hyperbolic it has to be larger in size than ε₂ in both, and no such range is 0.05 eV wide. Within that stretch it comes nearest at 0.64 eV, where ε is −18 + 26i perpendicular to the ab plane and 8.2 + 29i along a."]}, "run_times": {"this_property": ["r²SCAN+rVV10 single point with independent-particle optics (8 atoms, 294 k-points, 147-point k-mesh for the optics, 130 bands, k·p interpolation between the k-points): 33 s on 16 vCPUs (AMD EPYC)."]}}